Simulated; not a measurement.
{"material": "amorphous Tm₀.₈Nb₀.₂O₁.₇ on InP", "family": "amorphous insulators on silicon, germanium and other cubic channels", "design": {"channel": "InP", "host": "Tm", "guest": "Nb", "share": 0.2, "nitrogen": 0}, "what": "one periodic stack of amorphous Tm₀.₈Nb₀.₂O₁.₇ and InP(001), with two interfaces", "formula": "In48Nb10Tm40O97P40", "method": "A stack is periodic, with two abrupt interfaces on InP(001), and has no native oxide, interlayer, hydrogen or fixed charge. Both of the channel's faces end in In. The insulator has just enough extra anions to take the electrons of the faces' cut bonds. The insulator was melted and quenched between the faces by the learned potential PET-MAD, with every mass set to 25 u, under restraints that keep the channel whole, its back bonds free of anions, the anions apart and the film unpolarised. Then r²SCAN relaxed it for up to about eight steps at one k-point, with the channel's inner planes held, and lined up the two sides by the potentials at their atoms. The insulator's edges are medians over 6 cells of the glass alone, which PET-MAD quenched and r²SCAN relaxed. They are from PBE0 with 1/ε∞ of exact exchange, in one snapshot of PET-MAD's zero-point and 300 K vibrations. The channel's edges are HSE06's at r²SCAN's lattice, with the valence edge raised as spin–orbit coupling raises r²SCAN's. The code is our DFT code, but for the channel's lattice and spin–orbit shift and the glass's ε∞, which are VASP's.", "check_against_measurements": {"summary": "This method failed its check, against internal photoemission from one group on 12 channels and photoemission from seven groups on silicon. Between channels, a change in the insulator's conduction edge over the channel's valence edge was 0.68 eV off (root mean square), where 0.5 was allowed and predicting no change gives 0.70. A change of insulator was 0.69 eV off for electrons, against 0.64, and 0.87 for holes, against 0.92. Without silica, both were about twice as far off as predicting no change. Against internal photoemission, the conduction edges of insulators other than silica lay 0.5 eV too low on silicon, on average, and 0.5 eV too high on germanium. Barriers for holes were 0.7 eV too high on average, and Al₂O₃'s and HfO₂'s on silicon 0.9 to 2.3 eV too high. Nine of the alloy channels weren't compared, SiGe among them. The channel's gap, which the barrier for electrons subtracts, is unchecked, as are the density, the permittivity and the bonds.", "properties": {}}, "known_limit": "Where our DFT code holds a lanthanide's 4f shell in the core, it uses pslibrary's PAW files with an added f projector. That projector was set by agreement with VASP, so a repeat in VASP isn't wholly independent.", "caveats": ["The potential feels no long-range field, and it sets where the ions near the interface end up, and so the interface's dipole. Melting eight pairs again in r²SCAN moved their mean barriers by up to 0.7 eV, and the standard errors leave that out.", "A stack has a gap if r²SCAN gives it over 0.3 eV at its one k-point. The others are averaged in, and the mean is unsound if they are the majority.", "The learned potential treated Tm as Lu. DFT has Tm with its 4f shell in the core, so the edges leave out any 4f levels.", "By our own rule, a cell is partly crystallised if its cations' strongest Bragg peak is over half a perfect crystal's. Glassy ones have 0.15 to 0.4 of it, and some lie between.", "The hybrid's gaps of these glasses can miss those of real films by about 2 eV either way. Silica's is 9.9 eV against a measured 8.9 (Afanas'ev and Stesmans, 2000)."], "this_stack": {"electron_barrier_ev": 2.063, "hole_barrier_ev": 1.919, "r2scan_gap_at_one_k_point_ev": 1.832}, "mean_of_all_stacks": {"electron_barrier_ev": 2.134, "hole_barrier_ev": 1.851, "percent_with_a_gap": 100.0}, "partly_crystallised": false, "strongest_bragg_peak_of_the_cations": 0.21, "mean_atom_of_the_channel_faces": {"bonds_to_insulator_anions": 2.375, "bonds_to_insulator_cations": 0.188, "bonds_along_the_face": 0.0, "share_with_under_four_bonds": 0.062}, "largest_force_left_ev_angstrom": 0.572, "quench_ps": 13.8, "structure_from_learned_potential": {"lattice_angstrom": [[11.81, 0.0, 0.0], [0.0, 11.81, 0.0], [0.0, 0.0, 31.832]], "sites_fractional": [["In", 0.9713, 0.9603, 0.4639], ["In", 0.2381, 0.2953, 0.4705], ["In", 0.0176, 0.514, 0.465], ["In", 0.2383, 0.7456, 0.4531], ["In", 0.4678, 0.9958, 0.4579], ["In", 0.7879, 0.2715, 0.4608], ["In", 0.4996, 0.4994, 0.4775], ["In", 0.7394, 0.7563, 0.464], ["P", 0.118, 0.3816, 0.4126], ["P", 0.3499, 0.1412, 0.4213], ["P", 0.1121, 0.8746, 0.4136], ["P", 0.3813, 0.6134, 0.4187], ["P", 0.6291, 0.3824, 0.4239], ["P", 0.8822, 0.1184, 0.4189], ["P", 0.6136, 0.8748, 0.4163], ["P", 0.8731, 0.628, 0.422], ["In", 1.0, 0.2463, 0.3699], ["In", 0.2479, 0.0044, 0.3716], ["In", 0.9922, 0.7439, 0.3694], ["In", 0.2529, 0.4999, 0.3696], ["In", 0.4987, 0.2511, 0.3757], ["In", 0.7457, 0.9999, 0.372], ["In", 0.4965, 0.7444, 0.3706], ["In", 0.7491, 0.5009, 0.3728], ["P", 0.125, 0.125, 0.3246], ["P", 0.375, 0.375, 0.3246], ["P", 0.125, 0.625, 0.3246], ["P", 0.375, 0.875, 0.3246], ["P", 0.625, 0.125, 0.3246], ["P", 0.875, 0.375, 0.3246], ["P", 0.625, 0.625, 0.3246], ["P", 0.875, 0.875, 0.3246], ["In", 0.0, 0.0, 0.2783], ["In", 0.25, 0.25, 0.2783], ["In", 0.0, 0.5, 0.2783], ["In", 0.25, 0.75, 0.2783], ["In", 0.5, 0.0, 0.2783], ["In", 0.75, 0.25, 0.2783], ["In", 0.5, 0.5, 0.2783], ["In", 0.75, 0.75, 0.2783], ["P", 0.125, 0.375, 0.2319], ["P", 0.375, 0.125, 0.2319], ["P", 0.125, 0.875, 0.2319], ["P", 0.375, 0.625, 0.2319], ["P", 0.625, 0.375, 0.2319], ["P", 0.875, 0.125, 0.2319], ["P", 0.625, 0.875, 0.2319], ["P", 0.875, 0.625, 0.2319], ["In", 0.0, 0.25, 0.1855], ["In", 0.25, 0.0, 0.1855], ["In", 0.0, 0.75, 0.1855], ["In", 0.25, 0.5, 0.1855], ["In", 0.5, 0.25, 0.1855], ["In", 0.75, 0.0, 0.1855], ["In", 0.5, 0.75, 0.1855], ["In", 0.75, 0.5, 0.1855], ["P", 0.125, 0.125, 0.1391], ["P", 0.375, 0.375, 0.1391], ["P", 0.125, 0.625, 0.1391], ["P", 0.375, 0.875, 0.1391], ["P", 0.625, 0.125, 0.1391], ["P", 0.875, 0.375, 0.1391], ["P", 0.625, 0.625, 0.1391], ["P", 0.875, 0.875, 0.1391], ["In", 0.0104, 0.9947, 0.0945], ["In", 0.2515, 0.246, 0.0906], ["In", 0.0061, 0.4948, 0.0926], ["In", 0.2524, 0.7478, 0.0914], ["In", 0.5002, 0.0023, 0.0926], ["In", 0.75, 0.2515, 0.0924], ["In", 0.5044, 0.4991, 0.092], ["In", 0.7547, 0.7432, 0.0935], ["P", 0.1198, 0.3663, 0.0414], ["P", 0.389, 0.1309, 0.0426], ["P", 0.1386, 0.8826, 0.0458], ["P", 0.3835, 0.6269, 0.0436], ["P", 0.6333, 0.3799, 0.0438], ["P", 0.8946, 0.1329, 0.0514], ["P", 0.6305, 0.8751, 0.049], ["P", 0.8823, 0.6196, 0.0471], ["In", 0.0158, 0.2172, 0.9912], ["In", 0.2765, 1.0, 0.995], ["In", 0.9921, 0.7675, 0.0066], ["In", 0.2804, 0.4685, 0.0069], ["In", 0.4947, 0.2761, 0.9955], ["In", 0.7837, 0.9852, 0.0139], ["In", 0.5172, 0.7552, 0.9976], ["In", 0.7699, 0.4928, 0.9954], ["O", 0.674, 0.0868, 0.7932], ["O", 0.8304, 0.3367, 0.9629], ["O", 0.9637, 0.7547, 0.5927], ["Tm", 0.2096, 0.2957, 0.6363], ["O", 0.8446, 0.8701, 0.4955], ["Nb", 0.9216, 0.6001, 0.5944], ["O", 0.7651, 0.1487, 0.6996], ["Tm", 0.2731, 0.7838, 0.7349], ["O", 0.2267, 0.1361, 0.6661], ["O", 0.1043, 0.8036, 0.6944], ["Tm", 0.3076, 0.1445, 0.7342], ["O", 0.0804, 0.2412, 0.5931], ["Tm", 0.9357, 0.1983, 0.727], ["O", 0.143, 0.6532, 0.4976], ["O", 0.9279, 0.181, 0.7942], ["O", 0.6074, 0.672, 0.4984], ["O", 0.9082, 0.5584, 0.8563], ["Nb", 0.6213, 0.1083, 0.5302], ["O", 0.3764, 0.3778, 0.9674], ["O", 0.3904, 0.8648, 0.9752], ["O", 0.2435, 0.277, 0.7861], ["O", 0.6012, 0.2206, 0.9458], ["O", 0.869, 0.8678, 0.9756], ["O", 0.0886, 0.7267, 0.9554], ["Tm", 0.5487, 0.4584, 0.856], ["Tm", 0.2774, 0.6519, 0.8431], ["Nb", 0.0908, 0.2097, 0.8017], ["Tm", 0.4473, 0.8972, 0.9089], ["Tm", 0.8932, 0.2287, 0.6224], ["Nb", 0.4173, 0.4674, 0.691], ["O", 0.1356, 0.8193, 0.7768], ["Tm", 0.9856, 0.4601, 0.6996], ["Tm", 0.1168, 0.9933, 0.6928], ["Tm", 0.1247, 0.7792, 0.6292], ["O", 0.8084, 0.4247, 0.7071], ["Tm", 0.7835, 0.6916, 0.8245], ["O", 0.1252, 0.9541, 0.6246], ["Tm", 0.189, 0.8338, 0.9186], ["Nb", 0.7497, 0.2147, 0.9287], ["O", 0.2859, 0.9686, 0.7214], ["O", 0.5619, 0.7946, 0.6578], ["O", 0.9137, 0.808, 0.8052], ["O", 0.0439, 0.3569, 0.7551], ["O", 0.8108, 0.0867, 0.96], ["O", 0.9399, 0.0227, 0.7041], ["O", 0.5603, 0.285, 0.8465], ["Tm", 0.4684, 0.936, 0.6912], ["O", 0.1213, 0.0786, 0.833], ["O", 0.8985, 0.3846, 0.5907], ["O", 0.3618, 0.6265, 0.694], ["Tm", 0.7087, 0.7113, 0.6774], ["Tm", 0.5999, 0.1653, 0.7394], ["O", 0.1726, 0.5086, 0.8213], ["Nb", 0.7822, 0.9756, 0.6967], ["Tm", 0.466, 0.7776, 0.5153], ["Nb", 0.224, 0.5727, 0.5442], ["O", 0.0125, 0.2367, 0.9256], ["O", 0.2572, 0.4366, 0.5765], ["O", 0.6348, 0.9729, 0.7231], ["O", 0.533, 0.3465, 0.6856], ["Nb", 0.734, 0.4608, 0.7628], ["O", 0.7007, 0.3004, 0.6182], ["Tm", 0.865, 0.9552, 0.9145], ["Tm", 0.3009, 0.0183, 0.6211], ["O", 0.2796, 0.2271, 0.8779], ["Tm", 0.0566, 0.8903, 0.8287], ["O", 0.0938, 0.4895, 0.911], ["O", 0.0395, 0.9512, 0.8983], ["O", 0.8997, 0.3867, 0.4971], ["O", 0.735, 0.7901, 0.5754], ["O", 0.5313, 0.9535, 0.5279], ["Tm", 0.1506, 0.1169, 0.9054], ["Tm", 0.6731, 0.4428, 0.6596], ["O", 0.3508, 0.8646, 0.4781], ["O", 0.4647, 0.1268, 0.6953], ["O", 0.3764, 0.5, 0.863], ["O", 0.8443, 0.5833, 0.9418], ["O", 0.1445, 0.1057, 0.9745], ["O", 0.0489, 0.545, 0.5657], ["Tm", 0.9855, 0.7415, 0.7454], ["O", 0.3696, 0.6045, 0.5223], ["Tm", 0.6512, 0.6356, 0.5666], ["Nb", 0.0891, 0.0966, 0.5564], ["O", 0.9394, 0.079, 0.5871], ["O", 0.2685, 0.4004, 0.6901], ["Tm", 0.752, 0.2216, 0.8255], ["O", 0.4436, 0.1132, 0.7785], ["Tm", 0.5312, 0.1991, 0.636], ["O", 0.6581, 0.3226, 0.7637], ["O", 0.7504, 0.9448, 0.6429], ["O", 0.7438, 0.2243, 0.5228], ["Tm", 0.5619, 0.9431, 0.7953], ["Tm", 0.2208, 0.3989, 0.8742], ["Tm", 0.2281, 0.4542, 0.761], ["O", 0.3234, 0.8477, 0.6501], ["O", 0.6288, 0.7739, 0.8037], ["O", 0.5304, 0.2057, 0.562], ["O", 0.0335, 0.969, 0.5255], ["O", 0.3882, 0.3603, 0.4966], ["O", 0.9974, 0.2912, 0.672], ["O", 0.2421, 0.0735, 0.5633], ["O", 0.2825, 0.9913, 0.9224], ["O", 0.4205, 0.4687, 0.7488], ["O", 0.2412, 0.6745, 0.5917], ["Tm", 0.869, 0.9104, 0.5626], ["Tm", 0.9393, 0.3904, 0.9022], ["O", 0.7763, 0.1047, 0.8826], ["O", 0.5805, 0.4627, 0.5446], ["Tm", 0.6038, 0.8996, 0.5966], ["O", 0.8539, 0.596, 0.7686], ["O", 0.6469, 0.6279, 0.9782], ["O", 0.7497, 0.5918, 0.6288], ["O", 0.7185, 0.024, 0.565], ["Tm", 0.0344, 0.3624, 0.5449], ["O", 0.603, 0.1145, 0.4727], ["O", 0.4582, 0.8328, 0.7468], ["O", 0.7744, 0.3235, 0.8838], ["O", 0.3401, 0.7721, 0.8879], ["O", 0.6289, 0.5369, 0.8015], ["O", 0.1176, 0.7456, 0.8656], ["O", 0.5005, 0.5272, 0.639], ["O", 0.5026, 0.7479, 0.5782], ["O", 0.3399, 0.6661, 0.7834], ["O", 0.0533, 0.326, 0.8446], ["O", 0.6021, 0.8078, 0.9332], ["Tm", 0.4273, 0.3664, 0.5612], ["O", 0.0983, 0.2037, 0.5115], ["O", 0.3792, 0.2732, 0.6176], ["O", 0.6519, 0.6002, 0.8834], ["O", 0.1541, 0.4412, 0.5039], ["O", 0.1101, 0.1324, 0.7449], ["O", 0.8319, 0.3911, 0.8006], ["Tm", 0.4287, 0.1659, 0.8426], ["Nb", 0.711, 0.6861, 0.9253], ["Tm", 0.7489, 0.3839, 0.5532], ["O", 0.487, 0.0203, 0.6246], ["Tm", 0.5171, 0.6641, 0.765], ["O", 0.8265, 0.8173, 0.7114], ["O", 0.4885, 0.9977, 0.8555], ["O", 0.8213, 0.7774, 0.8927], ["O", 0.982, 0.5809, 0.6497], ["Tm", 0.4089, 0.6957, 0.6323], ["O", 0.637, 0.5813, 0.7162], ["Tm", 0.9909, 0.4884, 0.8029], ["O", 0.0781, 0.5746, 0.7432], ["O", 0.8123, 0.5638, 0.5507], ["Tm", 0.9979, 0.6441, 0.9049]]}, "structure_after_r2scan": {"lattice_angstrom": [[11.81, 0.0, 0.0], [0.0, 11.81, 0.0], [0.0, 0.0, 31.832]], "sites_fractional": [["In", 0.9618, 0.9593, 0.4629], ["In", 0.2392, 0.3096, 0.4727], ["In", 0.989, 0.4903, 0.4609], ["In", 0.2403, 0.7613, 0.4484], ["In", 0.4759, 0.0006, 0.4572], ["In", 0.7388, 0.2372, 0.4589], ["In", 0.5024, 0.494, 0.4794], ["In", 0.7291, 0.7596, 0.4701], ["P", 0.1163, 0.3774, 0.4127], ["P", 0.3507, 0.1451, 0.422], ["P", 0.1052, 0.8813, 0.4115], ["P", 0.3786, 0.6135, 0.4208], ["P", 0.6204, 0.3845, 0.4217], ["P", 0.8755, 0.1182, 0.4185], ["P", 0.6174, 0.8763, 0.4165], ["P", 0.8637, 0.6323, 0.4233], ["In", 0.9973, 0.2433, 0.3701], ["In", 0.2517, 0.0087, 0.3719], ["In", 0.9891, 0.7409, 0.3699], ["In", 0.2514, 0.5, 0.3707], ["In", 0.4947, 0.2495, 0.3747], ["In", 0.7461, 0.9973, 0.3709], ["In", 0.4967, 0.7441, 0.3721], ["In", 0.7483, 0.501, 0.3729], ["P", 0.125, 0.125, 0.3246], ["P", 0.375, 0.375, 0.3246], ["P", 0.125, 0.625, 0.3246], ["P", 0.375, 0.875, 0.3246], ["P", 0.625, 0.125, 0.3246], ["P", 0.875, 0.375, 0.3246], ["P", 0.625, 0.625, 0.3246], ["P", 0.875, 0.875, 0.3246], ["In", 0.0, 0.0, 0.2783], ["In", 0.25, 0.25, 0.2783], ["In", 0.0, 0.5, 0.2783], ["In", 0.25, 0.75, 0.2783], ["In", 0.5, 0.0, 0.2783], ["In", 0.75, 0.25, 0.2783], ["In", 0.5, 0.5, 0.2783], ["In", 0.75, 0.75, 0.2783], ["P", 0.125, 0.375, 0.2319], ["P", 0.375, 0.125, 0.2319], ["P", 0.125, 0.875, 0.2319], ["P", 0.375, 0.625, 0.2319], ["P", 0.625, 0.375, 0.2319], ["P", 0.875, 0.125, 0.2319], ["P", 0.625, 0.875, 0.2319], ["P", 0.875, 0.625, 0.2319], ["In", 0.0, 0.25, 0.1855], ["In", 0.25, 0.0, 0.1855], ["In", 0.0, 0.75, 0.1855], ["In", 0.25, 0.5, 0.1855], ["In", 0.5, 0.25, 0.1855], ["In", 0.75, 0.0, 0.1855], ["In", 0.5, 0.75, 0.1855], ["In", 0.75, 0.5, 0.1855], ["P", 0.125, 0.125, 0.1391], ["P", 0.375, 0.375, 0.1391], ["P", 0.125, 0.625, 0.1391], ["P", 0.375, 0.875, 0.1391], ["P", 0.625, 0.125, 0.1391], ["P", 0.875, 0.375, 0.1391], ["P", 0.625, 0.625, 0.1391], ["P", 0.875, 0.875, 0.1391], ["In", 0.009, 0.9962, 0.0943], ["In", 0.251, 0.2466, 0.0895], ["In", 0.0047, 0.4955, 0.0927], ["In", 0.2507, 0.7488, 0.091], ["In", 0.4999, 0.0027, 0.0924], ["In", 0.7478, 0.2529, 0.0916], ["In", 0.5021, 0.4994, 0.0911], ["In", 0.7518, 0.7447, 0.0934], ["P", 0.1136, 0.3637, 0.0415], ["P", 0.3921, 0.1342, 0.0414], ["P", 0.1391, 0.8866, 0.0458], ["P", 0.3763, 0.6231, 0.0431], ["P", 0.6289, 0.3803, 0.0426], ["P", 0.89, 0.1306, 0.0509], ["P", 0.622, 0.8694, 0.0481], ["P", 0.8799, 0.621, 0.048], ["In", 0.0131, 0.2121, 0.9913], ["In", 0.2777, 0.0028, 0.9947], ["In", 0.9914, 0.7686, 0.0079], ["In", 0.2646, 0.4725, 0.0037], ["In", 0.4847, 0.2873, 0.9925], ["In", 0.7762, 0.982, 0.0147], ["In", 0.5075, 0.7484, 0.996], ["In", 0.7661, 0.4976, 0.9956], ["O", 0.6823, 0.0814, 0.7924], ["O", 0.828, 0.3386, 0.9632], ["O", 0.9401, 0.76, 0.5981], ["Tm", 0.1887, 0.2782, 0.6393], ["O", 0.8401, 0.8736, 0.4977], ["Nb", 0.9084, 0.6003, 0.5968], ["O", 0.767, 0.1467, 0.6944], ["Tm", 0.2795, 0.7762, 0.7369], ["O", 0.2316, 0.1195, 0.6656], ["O", 0.1055, 0.8004, 0.7049], ["Tm", 0.3113, 0.1453, 0.7362], ["O", 0.0609, 0.2506, 0.592], ["Tm", 0.9338, 0.2034, 0.7285], ["O", 0.2001, 0.7087, 0.5092], ["O", 0.9311, 0.1787, 0.7955], ["O", 0.5889, 0.676, 0.499], ["O", 0.9184, 0.5523, 0.8596], ["Nb", 0.603, 0.1181, 0.5363], ["O", 0.362, 0.384, 0.9634], ["O", 0.3709, 0.8491, 0.9727], ["O", 0.249, 0.2713, 0.7878], ["O", 0.5938, 0.2367, 0.9431], ["O", 0.8734, 0.8735, 0.9767], ["O", 0.0979, 0.7134, 0.9613], ["Tm", 0.5601, 0.4544, 0.8574], ["Tm", 0.2719, 0.6632, 0.8365], ["Nb", 0.0953, 0.2067, 0.8019], ["Tm", 0.4472, 0.8991, 0.908], ["Tm", 0.8884, 0.2342, 0.6225], ["Nb", 0.3981, 0.4405, 0.6777], ["O", 0.1793, 0.7896, 0.7925], ["Tm", 0.0202, 0.4549, 0.6981], ["Tm", 0.1179, 0.9877, 0.6975], ["Tm", 0.0999, 0.7546, 0.6382], ["O", 0.8316, 0.4236, 0.7082], ["Tm", 0.7909, 0.6895, 0.8288], ["O", 0.1171, 0.9295, 0.632], ["Tm", 0.2006, 0.8244, 0.9248], ["Nb", 0.7453, 0.2209, 0.9303], ["O", 0.286, 0.9674, 0.7283], ["O", 0.5586, 0.7948, 0.6573], ["O", 0.9304, 0.8025, 0.8074], ["O", 0.0446, 0.3512, 0.7569], ["O", 0.7844, 0.0833, 0.961], ["O", 0.94, 0.0229, 0.7078], ["O", 0.5644, 0.281, 0.8419], ["Tm", 0.4642, 0.9373, 0.6938], ["O", 0.1263, 0.0735, 0.833], ["O", 0.9025, 0.414, 0.5956], ["O", 0.3606, 0.5972, 0.6893], ["Tm", 0.7124, 0.7218, 0.6766], ["Tm", 0.6048, 0.1624, 0.7399], ["O", 0.1805, 0.5061, 0.8238], ["Nb", 0.7871, 0.9752, 0.696], ["Tm", 0.4325, 0.758, 0.5161], ["Nb", 0.2154, 0.5884, 0.5475], ["O", 0.9956, 0.2132, 0.9256], ["O", 0.2302, 0.4313, 0.574], ["O", 0.6382, 0.9707, 0.7215], ["O", 0.546, 0.3545, 0.6777], ["Nb", 0.7479, 0.459, 0.7632], ["O", 0.713, 0.3062, 0.6161], ["Tm", 0.869, 0.9632, 0.9158], ["Tm", 0.2853, 0.9926, 0.6211], ["O", 0.2832, 0.226, 0.8789], ["Tm", 0.0726, 0.8799, 0.8341], ["O", 0.097, 0.4716, 0.9167], ["O", 0.0474, 0.9459, 0.901], ["O", 0.9009, 0.393, 0.5045], ["O", 0.7155, 0.7995, 0.5685], ["O", 0.5178, 0.9766, 0.5298], ["Tm", 0.1524, 0.113, 0.9049], ["Tm", 0.6933, 0.4414, 0.6619], ["O", 0.3613, 0.8716, 0.4729], ["O", 0.4664, 0.132, 0.6965], ["O", 0.3888, 0.4987, 0.8624], ["O", 0.8434, 0.6031, 0.9458], ["O", 0.1511, 0.1138, 0.9746], ["O", 0.0458, 0.574, 0.5674], ["Tm", 0.9787, 0.7303, 0.7483], ["O", 0.3774, 0.5812, 0.5355], ["Tm", 0.6357, 0.6377, 0.5682], ["Nb", 0.0764, 0.1148, 0.5529], ["O", 0.9337, 0.0842, 0.5858], ["O", 0.2202, 0.4073, 0.6869], ["Tm", 0.7561, 0.2184, 0.8264], ["O", 0.4509, 0.1046, 0.778], ["Tm", 0.5233, 0.2061, 0.637], ["O", 0.6776, 0.3175, 0.7592], ["O", 0.7594, 0.9263, 0.6424], ["O", 0.7332, 0.2273, 0.5241], ["Tm", 0.5676, 0.9396, 0.7957], ["Tm", 0.2368, 0.4007, 0.8773], ["Tm", 0.2447, 0.4594, 0.7611], ["O", 0.3241, 0.8385, 0.6613], ["O", 0.6389, 0.7692, 0.803], ["O", 0.512, 0.2211, 0.5669], ["O", 0.0269, 0.9868, 0.5222], ["O", 0.386, 0.3652, 0.5003], ["O", 0.007, 0.2795, 0.6714], ["O", 0.2213, 0.0854, 0.5698], ["O", 0.2854, 0.992, 0.9226], ["O", 0.4063, 0.4114, 0.7346], ["O", 0.2344, 0.6764, 0.5994], ["Tm", 0.8586, 0.9138, 0.5661], ["Tm", 0.9467, 0.3733, 0.8985], ["O", 0.7816, 0.111, 0.8835], ["O", 0.5877, 0.4644, 0.5399], ["Tm", 0.5916, 0.9037, 0.5979], ["O", 0.8594, 0.5956, 0.7728], ["O", 0.6392, 0.6247, 0.977], ["O", 0.7428, 0.5978, 0.6284], ["O", 0.7022, 0.0411, 0.5719], ["Tm", 0.0457, 0.3895, 0.5489], ["O", 0.6018, 0.1233, 0.4752], ["O", 0.4623, 0.8244, 0.7486], ["O", 0.7692, 0.3273, 0.8841], ["O", 0.3423, 0.7755, 0.8842], ["O", 0.6314, 0.5272, 0.8003], ["O", 0.12, 0.7341, 0.8732], ["O", 0.4828, 0.5199, 0.624], ["O", 0.4867, 0.7619, 0.578], ["O", 0.3508, 0.6278, 0.7763], ["O", 0.0609, 0.3215, 0.8463], ["O", 0.5953, 0.8092, 0.9359], ["Tm", 0.4187, 0.4019, 0.5679], ["O", 0.106, 0.2296, 0.5116], ["O", 0.3718, 0.3142, 0.631], ["O", 0.6645, 0.6053, 0.8822], ["O", 0.1406, 0.4862, 0.5006], ["O", 0.1119, 0.1329, 0.745], ["O", 0.8374, 0.3906, 0.8036], ["Tm", 0.4293, 0.1654, 0.8412], ["Nb", 0.7113, 0.693, 0.9262], ["Tm", 0.7575, 0.3919, 0.5505], ["O", 0.4705, 0.0207, 0.6265], ["Tm", 0.5326, 0.6576, 0.7641], ["O", 0.8318, 0.8178, 0.7139], ["O", 0.4927, 0.9974, 0.8548], ["O", 0.8124, 0.7909, 0.8929], ["O", 0.9824, 0.5965, 0.6539], ["Tm", 0.4036, 0.6936, 0.6338], ["O", 0.6531, 0.585, 0.7158], ["Tm", 0.0014, 0.4841, 0.8042], ["O", 0.0837, 0.5717, 0.746], ["O", 0.8044, 0.5795, 0.5509], ["Tm", 0.0083, 0.6289, 0.9106]]}, "definitions": "The barrier for holes is the channel's valence edge less the insulator's, and that for electrons is the insulator's conduction edge less the channel's. By our own rule, the glass's valence edge passes over one filled level for every 20 anions, which in oxides usually puts it 0.2 to 0.7 eV under the highest, and with nitrogen can put it further. Its conduction edge passes over up to as many empty levels that are spread over fewer than ten atoms.", "run_times": ["r²SCAN and HSE06 on the channel's crystal in our DFT code (8 atoms): 28 s on 16 vCPUs (AMD EPYC).", "melt, quench and vibrations of the glass with PET-MAD, 6 runs (97 atoms): 1,325 to 2,399 s each on 4 vCPUs (AMD EPYC, Intel Xeon).", "r²SCAN relaxation of the glass in our DFT code, 6 runs (97 atoms): 447 to 767 s each on 16 vCPUs (AMD EPYC, Intel Xeon).", "levels of the glass in our DFT code, once with HSE06 and twice with dielectric-dependent PBE0, 6 runs (97 atoms): 225 to 471 s each on 16 vCPUs (AMD EPYC, Intel Xeon).", "melt and quench of the insulator on the channel with PET-MAD, 10 runs (235 atoms): 542 to 2,800 s each on 16 vCPUs (AMD EPYC, Intel Xeon).", "r²SCAN relaxation of the stack in our DFT code, 10 runs (235 atoms): 263 to 876 s each on 16 vCPUs (AMD EPYC, Intel Xeon)."]}